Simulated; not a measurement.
{"formula": "Sr4As2O", "space_group": "I4/mmm", "property": "point defect", "of": {"defect": "Gd on Sr's site", "site": ["Sr", "4c", 0, 0.5, 0]}, "method": {"name": "HSE06 supercell at one k-point, with the atoms held where r²SCAN+rVV10 left them after a search in PBEsol, and corrected for its size, with the 4f electrons of Gd held in the core, as many as Gd³⁺ has", "program": "VASP 6.6.1, with our DFT code for the band gap and the permittivities, and pydefect 0.10.1 for the correction", "known_error": "This sort of defect wasn't checked systematically, but donors' levels deeper than 0.1 eV were 0.3 eV from measured ones on average, and anion vacancies' 0.5 eV; any level at which the 4f shell of Gd gains or loses an electron is missing, and so is any charge that needs one."}, "notes": ["Only the nearest neighbours are listed, so longer bonds may be left out.", "A shallow level's depth isn't the hybrid's own, since the model takes its mass and permittivity from the study in r²SCAN.", "The remaining notes are on the crystal's structure and ground state.", "The gap in r²SCAN+rVV10 is typically 20 to 30% too narrow, by our tests."], "caution": "Some of these results are doubtful; see the notes after them.", "values": {"host_band_gap_eV": 1.83, "stable_charges": [1, 0], "transition_levels": [{"charges": "+1/0", "above_valence_band_eV": 1.83, "below_conduction_band_eV": 0.0, "kind": "shallow donor"}]}, "structure": {"cell": {"a": 4.827, "c": 16.284}, "sites": [["Sr", "4c", 0, 0.5, 0], ["Sr", "4e", 0, 0, 0.1731], ["As", "4e", 0, 0, 0.364], ["O", "2a", 0, 0, 0]], "relaxed_in": "r²SCAN+rVV10", "starting_structure": "a calculated one from the Materials Project"}, "ground_state": {"method": "r²SCAN+rVV10", "program": "our DFT code", "energy_above_hull_meV_per_atom": 0, "magnetic_order": "none"}, "notes_on_the_results": {"notes": ["Charges from +1 to −1 were calculated, in a supercell of 56 atoms whose images lie 9.7 Å apart. There, at one mean-value k-point, away from Γ, VASP relaxed nine defect structures with PBEsol, and then, with r²SCAN+rVV10, the best at each charge that the defect held. A relaxation stops, often at its first step in the second functional, once it is predicted to gain under 4 meV more in the first or 8 meV in the second, and that gain is counted. One that runs out of steps may have up to 50 meV left. The size correction (after Kumagai and Oba) uses a static permittivity of 25 to 44 by axis. Of two sites it is on the one that is lowest at a charge of +1, by 0.69 eV in PBEsol. Its other charges were started only there, and on another site its levels may differ.", "VASP then ran HSE06 on two of the defect's structures and on the perfect cell, with the atoms held. Those are the states that were stable in r²SCAN or might become so, and the hybrid hasn't tested any other charge. The valence-band top is the perfect cell's highest level, moved by r²SCAN's step from its k-point to the true top, and the gap of 1.8 eV is HSE06's by our DFT code.", "As the Fermi level rises through the gap, the defect's charge goes from +1 to 0. (+1/0) is shallow: no deeper state of its electron was found, and a hydrogen-like model with a calculated band mass of 0.3 free-electron masses binds it by under 0.01 eV. No negative state was found to be stable in the gap.", "Counting from the valence-band top, the study from r²SCAN+rVV10's energies, in the same gap, has (+1/0) shallow, under 0.01 eV from the conduction-band bottom by a hydrogen-like model.", "At a charge of +1, it has 2 O at 2.27 Å and 4 As at 3.15 Å, where Sr had 2 O at 2.41 Å and 4 As at 3.28 Å.", "The 4f electrons of Gd are held in the core, so any band edge, level or trapping that they would bring is left out. At a charge of −1 the extra electrons spread widely from each of the search's usual starting structures that settled in PBEsol, whose conduction band lies too low. So two distorted starting structures were relaxed again at a k-point where that band lies 0.29 eV higher. None gave a settled structure with those electrons localised in the gap. A DX centre isn't ruled out."]}, "run_times": {"this_property": ["Our DFT code, r²SCAN single point, 2 runs (7 atoms): 6 s (75 k-points) and 7 s (243 k-points) on 4 vCPUs (AMD EPYC).", "Our DFT code, r²SCAN single point with band energies, 2 runs (7 atoms, 75 k-points): 6 s (bands at 6 k-points) and 13 s (bands at 39 k-points) on 4 vCPUs (AMD EPYC).", "Our DFT code, HSE06 single point with band energies (7 atoms, 75 k-points, bands at 1 k-point): 24 s on 16 vCPUs (AMD EPYC).", "Our DFT code, r²SCAN single point with band energies (7 atoms, 147 k-points, bands at 4 k-points): 8 s on 4 vCPUs (AMD EPYC).", "Our DFT code, r²SCAN DFPT Γ-point phonons, permittivity and Born charges with their ground state (7 atoms, 72 k-points, further k-points of its own for the field's response): 18 s on 16 vCPUs (AMD EPYC).", "Our DFT code, r²SCAN DFPT Γ-point phonons with their ground state (7 atoms, 392 k-points): 32 s on 16 vCPUs (AMD EPYC).", "pydefect, finite-size charge corrections, 15 runs: 2 to 5 s each on 4 vCPUs (AMD EPYC), summing to 43 s.", "Its runs, timed or not, include those on the perfect crystal, and the semilocal search for the defect's structures."]}}